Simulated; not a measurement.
{"property": "adsorption energy", "adsorbate": "Ti(OiPr)4", "adsorbate_name": "tetraisopropoxotitanium", "adsorbate_formula": "C12H28O4Ti", "surface": "bare Pt(111)", "series": ["Adsorption of compounds of Ti on bare Pt(111), changing the ligands", "Adsorption of Ti(OiPr)4 on the close-packed faces of bare metals, changing the metal"], "definition": "The energy of the slab with one adsorbate, less those of the relaxed clean slab and the free adsorbate, so that a negative one means binding. It has no zero-point, thermal or spin–orbit term.", "method": "Plane-wave PAW DFT, with a dipole correction and Gaussian smearing of 0.2 eV, extrapolated to none. r²SCAN+rVV10 relaxed the slabs at a cutoff of 570 eV with a shifted 2×2 mesh, and their energies are single points with a shifted 3×3 mesh. rev-vdW-DF2 and vdW-DF2 each relaxed the lowest structure and its references again, with no search of its own (so a looser form may be lower in it) and with the slab scaled to its own lattice, at 510 eV (570 for vdW-DF2). The free adsorbate is in a box, at Γ with 0.01 eV of smearing, relaxed from a conformer that the learned potential OrbMol chose. The DFT code's cutoffs are the middle of a smooth edge, and its single points have its search for lower electronic states. The slab's runs have no spin, and that with the adsorbate was tested for a magnetic state.", "slab": "The slab was cut from the bulk crystal, with 4 atomic layers. The lowest 2 are held at the bulk's places. Its pattern was then repeated in a wider cell. Its cell has 100 Pt, and one adsorbate on one side, which is 0.60 per nm².", "search": "The learned potential PET-MAD with D3 and another learned potential proposed poses from 240 starts and 48 further moves. DFT took a few steps in 10 trials, and went on to relax 3. The search was for the whole molecule, and didn't look for its reactions, whose products may lie much lower. Starts were put in contact, so a barrier may lie between the gas and a structure here.", "known_errors": "Against 16 measured energies of NH₃ and small organic molecules on Cu, Ag, Au and Pt, r²SCAN+rVV10 failed our check. It missed them by 0.22 eV on average (31% of their mean), always binding too strongly, and changes between like cases by 0.22 eV (42%). The other methods' errors in the energies were 11% in rev-vdW-DF2, 34% in vdW-DF2 and 55% in RPBE (4 cases). None of those adsorbates had Ti. Against the RPA on its own structures, on Cu, Ru, Mo and TiN, r²SCAN+rVV10 bound molecules more strongly by 0.42 eV on average (44%, in 38 cases), and atoms and radicals by 0.45 eV (12%, in 17). rev-vdW-DF2 did so by 21% and 13%. In 70 random cases, two searches that were at least as thorough as this one differed by over 0.05 eV in five (by up to 1.2 eV, or about 50%), and in a sixth only one of them found a minimum with the molecule whole. So a lower structure is missed in a few per cent or more. In 25 cases, 1.3 to 2 times the area moved the energy by 0.02 eV on average (1%), and 0.19 at most. On ten metallic faces two more held layers moved CO's and O's energies by 0.06 eV on average (2%), and by 0.13 at most.", "notes": ["The energies here count from the unsheared slab, with the crystal's own stacking."], "doubts": ["Some of these results are doubtful; see the notes after them."], "adsorption_energy_eV": {"r²SCAN+rVV10": -2.59, "rev-vdW-DF2": -1.88, "vdW-DF2": -1.12}, "agreement": "The 3 functionals agree on the sign. They span 1.47 eV, or 57% of r²SCAN+rVV10's value.", "log10_of_the_desorption_rate_per_s": {"about": "Only an estimate, which takes the binding energy for the barrier. Its prefactor of 1e16 per second is assumed, and could be off by two or three powers of ten. Each 0.1 eV of error in the energy is about another, and r²SCAN+rVV10 mostly binds too strongly, so the true rate is probably higher, and may lie outside the range. A reaction may come first.", "150 °C": {"r²SCAN+rVV10": -15, "range_over_the_functionals": [-15, 3]}, "300 °C": {"r²SCAN+rVV10": -7, "range_over_the_functionals": [-7, 6]}}, "in_r²SCAN+rVV10": {"geometry": {"about": "A bond here is a distance within 0.4 Å of the sum of two covalent radii, or 0.3 Å with H.", "binding": "Its Ti is bonded to 2 Pt of the surface; 2 of its O are each bonded to 1 Pt of the surface.", "bonds_to_the_surface": {"adsorbate Ti (which had bonds to 4 O) to surface Pt": {"ang": [2.78, 2.82], "bond_index_ICOBI": [0.3, 0.27]}, "adsorbate O (which had bonds to 1 C and 1 Ti) to surface Pt": {"ang": [2.08, 2.08], "bond_index_ICOBI": [0.34, 0.34]}}, "height_of_its_lowest_O_over_the_outermost_Pt_ang": 2.13, "its_most_changed_bonds_free_and_adsorbed_ang": {"Ti–O": [[1.814, 2.04], [1.806, 2.01], [1.796, 1.789], [1.801, 1.796]], "C–O": [[1.413, 1.454], [1.413, 1.439], [1.41, 1.424], [1.412, 1.425]], "C–H": [[1.093, 1.103], [1.094, 1.103], [1.09, 1.096], [1.091, 1.097]]}, "largest_move_in_the_slab_but_for_H_ang": {"Pt": 0.11}, "shortest_distance_to_its_periodic_images_ang": 4.63}, "parts_of_the_energy_eV": {"straining_the_slab": 0.1, "straining_the_adsorbate": 2.18, "between_its_periodic_images_without_the_slab": -0.01, "joining_the_two_in_those_shapes": -4.86}, "rVV10's_term_within_the_whole_eV": -1.53, "bader_charges_e": {"net_on_the_adsorbate's_atoms": 0.23, "at_its_closest_bonds_before_and_after": {"adsorbate Ti (which had bonds to 4 O)": [2.27, 2.19], "adsorbate O (which had bonds to 1 C and 1 Ti)": [-1.17, -1.07], "surface Pt": [-0.05, -0.23]}}, "dipole_of_the_free_adsorbate_debye": 1.78, "work_function_clean_and_covered_eV": [5.82, 4.75], "d_band_centre_of_the_clean_site_from_the_fermi_level_eV": {"Pt": -2.37}, "other_relaxed_structures": [{"binding": "2 of its O are each bonded to 1 Pt of the surface; its Ti is bonded to 1 Pt of the surface.", "closest_bonds": ["adsorbate O (which had bonds to 1 C and 1 Ti) to surface Pt, 2.17 Å", "adsorbate O (which had bonds to 1 C and 1 Ti) to surface Pt, 2.18 Å"], "energy_from_the_same_zero_eV": -2.42}, {"binding": "3 of its O are each bonded to 1 Pt of the surface.", "closest_bonds": ["adsorbate O (which had bonds to 1 C and 1 Ti) to surface Pt, 2.25 Å", "adsorbate O (which had bonds to 1 C and 1 Ti) to surface Pt, 2.25 Å"], "energy_from_the_same_zero_eV": -2.41}], "structure": {"about": "In Å, from the slab's nearest atom, with z along the outward normal.", "cell_ang": [[13.878, 0.0, 0.0], [-6.939, 12.019, 0.0], [0.0, 0.0, 31.0]], "adsorbate": ["Ti 0.04 2.32 2.37", "C 3.28 3.29 4.72", "C 2.89 2.57 3.45", "C 3.60 1.23 3.32", "O 1.48 2.39 3.43", "H 2.75 4.24 4.81", "H 3.03 2.67 5.59", "H 4.35 3.48 4.73", "H 3.16 3.18 2.57", "H 3.45 0.63 4.22", "H 3.21 0.67 2.46", "H 4.67 1.38 3.17", "C -3.77 2.04 3.31", "C -2.66 3.05 3.53", "C -2.78 3.73 4.88", "O -1.39 2.41 3.45", "H -3.62 1.48 2.38", "H -3.83 1.33 4.14", "H -4.73 2.56 3.24", "H -2.70 3.79 2.71", "H -1.97 4.44 5.04", "H -3.73 4.28 4.94", "H -2.75 2.99 5.68", "C -1.72 -0.88 3.26", "C -0.25 -0.80 2.91", "C 0.63 -0.71 4.14", "O 0.02 0.34 2.05", "H -1.93 -1.83 3.77", "H -2.00 -0.05 3.91", "H -2.33 -0.85 2.35", "H 0.05 -1.68 2.33", "H 0.44 -1.57 4.78", "H 0.42 0.20 4.71", "H 1.69 -0.71 3.86", "C -1.00 6.30 3.11", "C 0.15 5.31 3.10", "C 1.49 6.01 3.02", "O -0.01 4.34 2.05", "H -0.94 6.93 4.00", "H -1.97 5.81 3.09", "H -0.94 6.96 2.23", "H 0.11 4.70 4.01", "H 1.68 6.56 3.95", "H 2.30 5.31 2.85", "H 1.49 6.75 2.20"], "nearest_atoms_of_the_slab": ["Pt 0.00 0.00 0.00", "Pt 0.01 4.81 0.02", "Pt 1.41 7.23 -0.11", "Pt -1.40 7.23 -0.10", "Pt -2.80 0.00 -0.11", "Pt 2.81 -0.01 -0.10", "Pt -4.17 2.40 -0.09", "Pt 1.41 2.41 -0.05", "Pt -1.40 2.41 -0.06", "Pt 1.41 -2.43 -0.09", "Pt -1.39 -2.43 -0.10", "Pt 4.18 2.40 -0.09", "Pt -2.80 4.80 -0.09", "Pt 2.82 4.80 -0.10", "Pt -4.16 -2.40 -0.09", "Pt -5.56 0.00 -0.09", "Pt 5.57 0.00 -0.09", "Pt 4.18 7.20 -0.09", "Pt 0.00 9.62 -0.09"]}}, "as_the_other_functionals_relaxed_it": {"rev-vdW-DF2": {"lattice_longer_by_percent": 0.7, "bond_from_its_Ti_to_Pt_ang": 2.83}, "vdW-DF2": {"lattice_longer_by_percent": 4.9, "bond_from_its_Ti_to_Pt_ang": 2.96}}, "orbital_levels_from_the_vacuum_eV": {"about": "An empty level within 1.2 eV of the vacuum is left out.", "r²SCAN+rVV10": {"free_adsorbate": {"highest_filled": -6.15, "lowest_empty": -1.46}}}, "notes_on_the_results": {"doubts": ["In r²SCAN+rVV10, the DFT code gave the warning unconfirmed_nonmagnetic_state for the slab with the adsorbate."]}, "runs_below": "They are those on the slab with its adsorbate, and any that ran out of memory. The references' had like inputs, and are left out with their warnings. The first steps were stopped after six on purpose, which the DFT code can call a failure.", "run_times": ["relaxations with a learned potential, and not DFT (145 atoms): 73 s on one shared H100.", "search for poses with the learned potential PET-MAD-S 1.6.0 and D3 (145 atoms): 2,276 s on 16 vCPUs (Intel Xeon).", "run in the DFT code that needed more memory, 7 runs: 171 to 283 s each on 8 vCPUs (AMD EPYC, Intel Xeon).", "r²SCAN+rVV10 first steps from several poses in the DFT code, 3 runs (145 atoms): 1,151 to 2,060 s each on 16 vCPUs (AMD EPYC, Intel Xeon).", "r²SCAN+rVV10 relaxation, 3 runs (145 atoms): 740 to 2,940 s each on 16 vCPUs (AMD EPYC, Intel Xeon).", "r²SCAN+rVV10 single point (145 atoms): 3,046 s on 60 vCPUs (AMD EPYC).", "r²SCAN+rVV10 single point, 2 runs (145 atoms): 388 to 413 s each on 32 vCPUs (AMD EPYC).", "rev-vdW-DF2 relaxation (145 atoms): 428 s on 16 vCPUs (AMD EPYC).", "rev-vdW-DF2 single point (145 atoms): 109 s on 32 vCPUs (AMD EPYC).", "vdW-DF2 relaxation (145 atoms): 2,202 s on 16 vCPUs (Intel Xeon).", "vdW-DF2 single point (145 atoms): 137 s on 32 vCPUs (AMD EPYC)."]}